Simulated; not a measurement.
{"material": "amorphous Al₅₀Y₂₈Sc₁₃La₉ oxide", "family": "amorphous high-κ oxides", "design": {"base": "Al", "second": "La", "second_percent": 9, "third": "Y", "third_percent": 28, "fourth": "Sc", "fourth_percent": 13, "nitrogen": 0}, "nominal_atomic_percent": {"Al": 20.0, "La": 3.6, "O": 60.0, "Sc": 5.2, "Y": 11.2}, "method": "The learned potential PET-MAD-S 1.6 cooled 6 melts of about 100 atoms (starting temperature 3300 to 3900 K) at 73 to 85 K/ps, with its pressure corrected to DFT's, to 45% of their starting temperature, and then to 300 K in a few ps. r²SCAN+rVV10 then relaxed each glass's atoms and volume at 0 K. Springs kept the hot anions from pairing. So fast a quench leaves more disorder than a real glass has, and the composition may really crystallise or unmix. VASP then calculated the cells in r²SCAN+rVV10 at one k-point, without spin. A learned potential proposes how the ions follow a strain or a field, and directions in which it slides are pinned. That can leave one cell's modulus a fifth too high. The moduli are Voigt's averages, an upper bound. Neighbours are counted within 1.32 times the cation's usual distance to its three nearest anions, and their means are over the cations. The mean bond length averages each kind of bond's median. The formation energy is from the elements' crystals and molecules, with no correction. The electrons' responses are plain r²SCAN's. The spectrum is of independent electrons on a finer mesh, with the empty bands raised by HSE06's shift. Tauc's line is fitted where α is 30,000 to 200,000 per cm, and no gap is given where it ends well below the cells' lowest transitions. The index is at 633 nm, from ε∞ in a finite field, with that spectrum's dispersion.", "check_against_measurements": {"summary": "Against measurements on dense films and bulk glasses of oxides and oxynitrides, this method's mean error, and its root-mean-square error in a change, were: density 1% low and 5% (45 cases); Young's modulus 18% low and 21% (29 cases); index 1% high and 3% (34 cases); dielectric constant κ 3% low and 37% (76 cases); Tauc gap 13% low and 23% (31 cases, and 1 with no value). Over amorphous materials of all sorts, they were 1% high and 2% for 50 bond lengths, and 1% high and 13% for 53 coordination numbers. No formation energy or thermal conductivity was compared.", "properties": {"density": {"bar": "met", "least_change_taken_as_resolved": "12%"}, "Young's modulus": {"bar": "missed, with an error in a change of 21% (23% among films), against a bar of 11% and 64% for predicting no change", "least_change_taken_as_resolved": "26%"}, "refractive index": {"bar": "missed, with an error in a change of 4.1% among films, against a bar of 3.5% and 19% for predicting no change", "least_change_taken_as_resolved": "7%"}, "dielectric constant κ": {"bar": "missed, with an error in a change of 37% (45% among films), against a bar of 15% and 90% for predicting no change", "least_change_taken_as_resolved": "57%"}, "Tauc gap": {"bar": "missed, with an error in a change of 23%, against a bar of 9% and 39% for predicting no change", "least_change_taken_as_resolved": "26%"}, "mean bond length": {"bar": "missed, with an error in a change of 2.7% among films, against a bar of 2% and 22% for predicting no change", "least_change_taken_as_resolved": "4%"}, "mean coordination number": {"bar": "missed, with an error in a change of 13% (15% among films), against a bar of 10% and 69% for predicting no change", "least_change_taken_as_resolved": "17%"}}}, "density_g_per_cm3": {"mean": 4.238, "standard_error": 0.024, "cells": 6}, "youngs_modulus_gpa": {"mean": 120.325, "standard_error": 3.893, "cells": 5}, "refractive_index": {"mean": 1.86, "standard_error": 0.005, "cells": 4}, "static_dielectric_constant": {"mean": 14.153, "standard_error": 0.498, "cells": 4}, "tauc_gap_ev": {"mean": 5.923, "standard_error": 0.067, "cells": 4}, "mean_coordination": {"mean": 5.388, "standard_error": 0.031, "cells": 6}, "mean_bond_length_angstrom": {"mean": 2.1, "standard_error": 0.008, "cells": 6}, "formation_energy_ev_per_atom": {"mean": -3.54, "standard_error": 0.007, "cells": 6}, "neighbours": {"Al": {"O": {"number": 4.283, "median_distance_angstrom": 1.777}}, "La": {"O": {"number": 7.227, "median_distance_angstrom": 2.523}}, "O": {"Al": {"number": 1.428, "median_distance_angstrom": 1.777}, "La": {"number": 0.442, "median_distance_angstrom": 2.523}, "Sc": {"number": 0.508, "median_distance_angstrom": 2.108}, "Y": {"number": 1.214, "median_distance_angstrom": 2.322}}, "Sc": {"O": {"number": 5.903, "median_distance_angstrom": 2.108}}, "Y": {"O": {"number": 6.522, "median_distance_angstrom": 2.322}}}, "spectrum": {"note": "Near and below the gap it includes the defect states that so fast a quench leaves.", "photon_energy_ev": [4.9, 5.4, 5.9, 6.4, 6.9, 7.4, 7.9, 8.4, 8.9], "epsilon_2": [0.0, 0.002, 0.058, 0.253, 0.892, 1.895, 2.673, 3.369, 3.821]}, "notes_on_the_results": {"remarks": ["Cell 3 gave no elastic constants. They came out unstable, which this method's noise can cause.", "HSE06's highest filled and lowest empty levels at Γ, which may be a defect's, lie 5.30, 5.39, 5.42, 5.45 eV apart in the cells. It puts the six levels on each side of the gap 1.25 eV further apart, on average, than r²SCAN does.", "Tauc's line is fitted to the cells' mean r²SCAN spectrum of independent electrons, raised by that much, where α is 30,000 to 200,000 cm⁻¹. α first reaches 10,000 cm⁻¹ at 6.00 eV and 100,000 cm⁻¹ at 6.80 eV.", "The cells' own indices are 1.858, 1.845, 1.866, 1.870, and those cells' mean density is 4.225 g/cm³."]}, "run_times": ["melt and quench on the learned potential PET-MAD-S 1.6 (with VASP's single points, to correct its pressure), 6 runs (100 atoms): 7,081 to 7,346 s each on 4 vCPUs (AMD EPYC).", "r²SCAN+rVV10 relaxation in VASP, 6 runs (100 atoms): 462 to 2,077 s each on 16 vCPUs (AMD EPYC).", "r²SCAN response to a field in VASP, 4 runs (100 atoms): 1,156 to 3,477 s each on 16 vCPUs (AMD EPYC, Intel Xeon).", "r²SCAN+rVV10 force constants in VASP, 4 runs (100 atoms): 591 to 1,553 s each on 16 vCPUs (AMD EPYC, Intel Xeon).", "r²SCAN+rVV10 elastic constants in VASP, 5 runs (100 atoms): 887 to 1,405 s each on 16 vCPUs (AMD EPYC, Intel Xeon).", "HSE06 levels in VASP, 4 runs (100 atoms): 141 to 358 s each on 16 vCPUs (AMD EPYC, Intel Xeon).", "r²SCAN optical spectrum in VASP, 4 runs (100 atoms): 916 to 1,004 s each on 16 vCPUs (AMD EPYC).", "r²SCAN+rVV10 elastic constants in VASP, with no result: 785 s on 16 vCPUs (Intel Xeon)."]}